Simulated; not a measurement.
{"formula": "K2Se5", "space_group": "P2_12_12_1", "property": "orbital make-up of the electronic states", "method": {"name": "r²SCAN+rVV10, with Löwdin's projections of the states", "program": "our DFT code", "known_error": "In our tests on 61 crystals, our DFT code and VASP agreed within 0.05 eV on a centre and 1 point on a share nine times in ten, but another choice of orbitals often changes a share by 10 to 60% of itself, and typically moves a centre by 0.1 eV, or by 0.3 for an early metal's d and 0.7 for a metal's p."}, "notes": ["Our DFT code projects the states on free atoms' orbitals, made orthogonal by Löwdin's method, and our own script averages over energy, so counts and shares are approximate.", "A shell's centre is the mean energy of the middle 80% of its filled states, over all its element's atoms, and its marks are the means around their 10% and 90% points. Its count includes its share of the bonds, so a formally empty shell has one too.", "Energies are from the valence-band top, and states are counted down to −17 eV. A shell may have gaps between its marks, so its centre is a mean and needn't be a level. Weight in a distant band can pull a mark far out, and the centre too.", "The shares of the highest filled and the lowest empty state are means over any states that are degenerate with them. Those within 0.3 eV can differ, since a flatter band nearby can outweigh that state.", "The rest of the states lies in shells that aren't named, such as most elements' outer s, or in no orbital, as between the atoms. Most metals' empty p shells aren't projected on, so their neighbours' counts and shares take in part of that weight.", "These states are calculated without spin–orbit coupling, which would split Se 4p."], "caution": "The crystal's structure or ground state is in some doubt; see the notes after the results.", "values": {"filled_shells": {"K 3p": {"electrons_per_atom": 6.0, "centre_eV": -13.61, "lower_mark_eV": -13.7, "upper_mark_eV": -13.5}, "Se 4p": {"electrons_per_atom": 4.4, "centre_eV": -2.67, "lower_mark_eV": -6.5, "upper_mark_eV": -0.4}}, "shares_within_0.3_eV_of_the_valence_band_top_percent": {"Se 4p": 96, "the rest": 4}, "shares_within_0.3_eV_of_the_conduction_band_bottom_percent": {"Se 4p": 83, "the rest": 17}, "shares_of_the_highest_filled_state_percent": {"Se 4p": 97, "the rest": 3}, "shares_of_the_lowest_empty_state_percent": {"Se 4p": 82, "the rest": 18}}, "structure": {"cell": {"a": 6.629, "b": 6.959, "c": 17.602}, "sites": [["K", "4a", 0.0936, 0.2427, 0.16], ["K", "4a", 0.1161, 0.414, 0.5071], ["Se", "4a", 0.0341, 0.6218, 0.7929], ["Se", "4a", 0.0815, 0.7452, 0.1651], ["Se", "4a", 0.0818, 0.3541, 0.875], ["Se", "4a", 0.098, 0.923, 0.5136], ["Se", "4a", 0.2442, 0.8631, 0.8479]], "relaxed_in": "r²SCAN+rVV10", "starting_structure": "a calculated one from the Materials Project"}, "ground_state": {"method": "r²SCAN+rVV10", "program": "our DFT code", "energy_above_hull_meV_per_atom": 8, "magnetic_order": "none"}, "notes_on_the_results": {"notes": ["The highest energy at which K 3p holds most of the states is −13.45 eV, and the next band begins 0.35 eV above that.", "The remaining notes are on the crystal's structure and ground state.", "The crystal lies 8 meV per atom above another structure of this formula, one from Alexandria in space group C2/m.", "At its size, the gap in r²SCAN+rVV10 is typically 20 to 40% too narrow, by our tests, and can be under half the real one."]}, "run_times": {"this_property": ["Our DFT code, r²SCAN+rVV10 single point with density of states (28 atoms, 48 k-points, 288-point k-mesh for the density of states): 8.4 min on 16 vCPUs (Intel Xeon)."]}}